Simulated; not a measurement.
{"formula": "Sc2PtZn", "space_group": "Fm-3m", "property": "plasma frequency and Fermi velocity", "method": {"name": "r²SCAN", "program": "The DFT code and BoltzTraP2 26.3.1", "known_error": "In our tests on 28 metals, its plasma frequencies missed the measured ones by 13% in the median and were mostly too high, most of all in the magnets Fe and FeSn, at 1.7 and 2.6 times the measured."}, "notes": ["BoltzTraP2 interpolated the bands from 624 irreducible k-points. The sums over the Fermi surface are at 300 K, without spin–orbit coupling. The plasma frequency is Drude's, unscreened. All electrons are taken to have one mean free path λ, which isn't calculated. Correlations that make electrons heavier are left out."], "structure": {"cell": {"a": 6.596}, "sites": [["Sc", "8c", 0.25, 0.25, 0.25], ["Pt", "4a", 0, 0, 0], ["Zn", "4b", 0.5, 0.5, 0.5]], "relaxed_in": "r²SCAN", "starting_structure": "a calculated one from the Open Quantum Materials Database"}, "values": {"plasma_frequency_eV": 4.61, "rms_fermi_velocity_1e5_m_per_s": 5.41, "resistivity_times_mean_free_path_1e-16_ohm_m2": 13.1}, "ground_state": {"method": "r²SCAN", "program": "dft", "energy_above_hull_meV_per_atom": 0, "magnetic_order": "none"}, "notes_on_the_results": {"notes": ["On their own k-mesh, these sums have 0.50 states per eV and atom at the Fermi level."]}, "run_times": {"this_property": ["r²SCAN single point with band energies, 7 runs (4 atoms, 9×9×9 k-mesh): from 6 s (bands at 45 k-points) to 13 s (bands at 320 k-points) on 4 vCPUs (AMD EPYC), summing to 64 s.", "BoltzTraP2, band interpolation and Boltzmann transport, 4 runs (4 atoms, 4 bands): from 11 s (256 irreducible k-points) to 17 s (624 irreducible k-points) on 4 vCPUs (AMD EPYC), summing to 53 s.", "Together these used 7.8 vCPU-minutes."]}}